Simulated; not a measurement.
{"formula": "Sn2OF5", "space_group": "C2/m", "property": "Seebeck coefficient against doping and temperature", "of": {"carriers": "holes"}, "method": {"name": "Boltzmann equation at a constant relaxation time, on r²SCAN's bands with spin–orbit coupling", "program": "The DFT code and BoltzTraP2 26.3.1"}, "notes": ["BoltzTraP2 interpolated the bands from 315 k-points that symmetry leaves distinct, and misses further points near the edges by about 1 meV.", "Each mass is that of one parabolic band with as many holes and the same conductivity or Seebeck coefficient.", "The values without an axis are for grains of all orientations side by side. In so low a symmetry the axes are the conductivity's principal ones, which are found anew at each doping and temperature.", "While one sign of carrier conducts, the coefficient depends on how the relaxation time changes with energy, and not on its length. The second set of values has scattering in proportion to the density of states, which in doped crystals missed measurements by more, nearly always falling short, and sometimes had the wrong sign.", "The highest power factor is sought among the dopings of 10¹⁷ to 10²¹ per cm³ that give the coefficient the carriers' own sign, and leave the Fermi level within 0.5 eV of the gap.", "Doping only moves the Fermi level in the static crystal's bands, which is crude at 10²¹ per cm³. Phonon drag and polarons are left out, and whether the crystal can be so doped or so heated isn't calculated.", "The remaining notes are on the crystal's structure and ground state.", "The gap of a halide in r²SCAN is typically 25 to 35% too narrow, by our tests."], "caution": "Some of these results are doubtful; see the notes after them.", "values": {"net_doping_per_cm3": [1e+18, 1e+19, 1e+20, 1e+21], "seebeck_coefficient_microvolt_per_K": {"300 K": [714, 516, 319, 129], "600 K": [765, 567, 368, 167], "900 K": [784, 586, 387, 184]}, "seebeck_coefficient_with_scattering_by_density_of_states_microvolt_per_K": {"300 K": [672, 474, 283, 133], "600 K": [778, 580, 383, 196], "900 K": [817, 619, 421, 224]}, "seebeck_coefficient_by_axis_microvolt_per_K": {"best conducting": {"300 K": [716, 518, 321, 128], "600 K": [762, 564, 365, 162], "900 K": [779, 580, 382, 177]}, "second": {"300 K": [712, 514, 318, 135], "600 K": [778, 580, 382, 184], "900 K": [801, 602, 404, 201]}, "third": {"300 K": [687, 488, 293, 113], "600 K": [756, 558, 360, 166], "900 K": [790, 592, 394, 196]}}, "conductivity_over_relaxation_time_1e18_per_ohm_m_s": {"300 K": [0.011, 0.11, 1.1, 11], "600 K": [0.01, 0.1, 1.0, 9.5], "900 K": [0.0092, 0.091, 0.91, 8.7]}, "conductivity_over_relaxation_time_by_axis_1e18_per_ohm_m_s": {"best conducting": {"300 K": [0.025, 0.25, 2.5, 24], "600 K": [0.022, 0.22, 2.2, 21], "900 K": [0.02, 0.2, 2.0, 19]}, "second": {"300 K": [0.0069, 0.069, 0.68, 6.3], "600 K": [0.0064, 0.064, 0.64, 6.2], "900 K": [0.0062, 0.062, 0.62, 6.1]}, "third": {"300 K": [0.0021, 0.021, 0.21, 1.6], "600 K": [0.0016, 0.016, 0.16, 1.4], "900 K": [0.0015, 0.015, 0.15, 1.4]}}, "fermi_level_below_the_valence_band_top_eV": {"300 K": [-0.15, -0.09, -0.03, 0.05], "600 K": [-0.35, -0.23, -0.11, 0.03], "900 K": [-0.57, -0.39, -0.21, -0.01]}, "conductivity_mass_in_electron_masses": {"300 K": [2.5, 2.5, 2.5, 2.7], "600 K": [2.8, 2.8, 2.8, 3.0], "900 K": [3.1, 3.1, 3.1, 3.2]}, "seebeck_mass_in_electron_masses": {"300 K": [5.5, 5.5, 5.5, 4.9], "600 K": [4.1, 4.1, 4.1, 3.6], "900 K": [3.2, 3.2, 3.1, 2.8]}, "highest_power_factor_over_relaxation_time_1e10_W_per_m_K2_s": {"300 K": 19, "600 K": 27, "900 K": 30}, "doping_at_that_power_factor_per_cm3": {"300 K": 6e+20, "600 K": 8e+20, "900 K": 9e+20}, "seebeck_coefficient_at_that_power_factor_microvolt_per_K": {"300 K": 169, "600 K": 188, "900 K": 191}, "gap_of_these_bands_eV": 2.54}, "structure": {"cell": {"a": 9.185, "b": 6.685, "c": 8.33, "beta": 116.46}, "sites": [["Sn", "2a", 0, 0, 0], ["Sn", "2c", 0, 0, 0.5], ["Sn", "4i", 0.4718, 0, 0.1759], ["O", "4g", 0, 0.3053, 0], ["F", "4i", 0.1038, 0, 0.2609], ["F", "4i", 0.2225, 0, -0.0014], ["F", "4i", 0.2995, 0, 0.6473], ["F", "8j", 0.087, 0.2908, 0.7001]], "relaxed_in": "r²SCAN", "starting_structure": "a measured one from the Crystallography Open Database"}, "ground_state": {"method": "r²SCAN", "program": "dft", "energy_above_hull_meV_per_atom": 0, "magnetic_order": "none"}, "notes_on_the_results": {"notes": ["The bands have a gap of 2.54 eV, against a gap of 2.54 eV without spin–orbit coupling.", "Within 0.3 eV of their top, the valence bands have maxima at a point near k = (0.01, 0.6, −0.5) (2 valleys). Here k is in the reciprocal axes of the conventional cell. Valleys with a barrier of under 15 meV between them count as one."], "on_the_method": {"known_error": "In our only tests with gaps over 1 eV in r²SCAN, on three oxides and TiCoSb, whose gaps reach 2.2 eV, it fell short of all 14 measured coefficients, typically by a third."}}, "run_times": {"this_property": ["r²SCAN+SOC single point with band energies, 3 runs (16 atoms, 48 k-points): from 18 s (bands at 36 k-points) to 59 s (bands at 264 k-points) on 16 vCPUs (AMD EPYC), summing to 97 s.", "BoltzTraP2, band interpolation and Boltzmann transport (16 atoms, 2 bands, 315 irreducible k-points): 6 s on 4 vCPUs (AMD EPYC).", "BoltzTraP2, band interpolation and search for valleys (16 atoms, 2 bands, 315 irreducible k-points): 4 s on 4 vCPUs (AMD EPYC).", "Together these used 27 vCPU-minutes."]}}